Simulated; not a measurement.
{"formula": "Ba3PdAg2", "space_group": "Pnma", "property": "Bader charges", "method": {"name": "r²SCAN, with Bader's analysis of the density", "program": "our DFT code", "known_error": "In our tests on over 100 crystals, our DFT code's and VASP's mean charges of an element differed by 0.01 e in the median, and by about 0.3 e at most, in perchlorates, where our DFT code's match a calculation with all the electrons."}, "notes": ["Sites are numbered by element in the order of the structure's list, and are given only where an element's atoms differ by 0.05 e or more.", "A Bader charge is not an oxidation state: in a salt it's usually smaller, and in an alloy it also counts how the atoms share the space.", "Our own script averages the atoms' charges, and gives any maximum of the density on a bond between two like atoms of a non-metal or metalloid to those atoms.", "Electrons between the atoms, as in an electride, count as an atom's unless the density has a maximum there."], "structure": {"cell": {"a": 13.502, "b": 4.72, "c": 13.296}, "sites": [["Ba", "4c", 0.0534, 0.25, 0.1305], ["Ba", "4c", 0.2264, 0.25, 0.8024], ["Ba", "4c", 0.3851, 0.25, 0.0543], ["Pd", "4c", 0.1242, 0.25, 0.3736], ["Ag", "4c", 0.3, 0.25, 0.4945], ["Ag", "4c", 0.4788, 0.25, 0.8144]], "relaxed_in": "r²SCAN", "starting_structure": "a calculated one from the Alexandria database"}, "values": {"mean_charges_e": {"Ba": 1.11, "Pd": -1.12, "Ag": -1.1}, "charges_of_unlike_sites_e": {"Ba1": 1.11, "Ba2": 1.08, "Ba3": 1.13, "Ag1": -1.28, "Ag2": -0.92}, "mean_basin_volumes_Å3": {"Ba": 33.7, "Pd": 30.3, "Ag": 40.3}}, "ground_state": {"method": "r²SCAN", "program": "our DFT code", "energy_above_hull_meV_per_atom": 11, "magnetic_order": "none"}, "run_times": {"this_property": ["Our DFT code, r²SCAN single point with Bader charges (24 atoms, 108 k-points): 44 s on 16 vCPUs (Intel Xeon)."]}}